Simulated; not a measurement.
{"what": "The least recoil energy that knocks F off a surface, as in sputtering and in the ion step of plasma atomic layer etching", "surface": "bare W(110), then modified (added F: 9 in the cell, or 10.6 per nm²)", "kick": "It's given to the F atom, along the outward normal.", "series": "Other records change the material, its ending, the modifier, its coverage, the kicked atoms or the angle.", "method": "Born–Oppenheimer molecular dynamics in plane-wave PAW DFT, with r²SCAN in VASP, a cutoff of 400 eV and no dipole correction. It has a shifted 2×2 mesh, Gaussian smearing of 0.2 eV, whose free energy it follows, and the PAW files F and W.", "search": "The kicked atoms are given one common velocity, and the rest start still, at 0 K. Velocity Verlet moves them on VASP's forces, with no thermostat and a time step that keeps each move under about 0.1 Å. As bonds stretch, the electrons are solved again from spin-polarised starts, and a lower state is taken. A trial near the threshold then goes back to about where that state became the lower. The energy that it still gains is added to the outward motion of the kicked atoms and their ligands. A trial ends once the leading atom has turned back, or has come clear, with whatever it carries, by 2.5 Å more than the covalent radii's sum and at least 4 Å, or by 0.8 Å less once it's over the whole slab and pulled by under 0.2 eV/Å. One that does neither in 1.6 ps or 700 steps, or that nears the slab's next image, counts as not leaving. One that is clear counts as leaving if it has energy to spare. That is its kinetic energy along the normal, less the binding that remains and the numerical drift of the total energy, of which a hot molecule, or one with atoms that weren't kicked, is charged only its rise's share. The binding comes from the slab and the fragment calculated apart, each neutral and as it stands. Kicks are tried until one that takes it off and one that doesn't lie within 6%. That assumes that a stronger kick never does less, which can fail where the atom runs into others or can take them with it. Where that seemed likely, a weaker kick was tried too.", "limits": "This is one site and one direction, and counts only the first flight. What leaves is taken to be neutral, and the electrons stay in their lowest state that was found. Their total spin is free to change, which a real flight may be too quick for, and would then cost more. There are no vibrations, which would spread the threshold, and no spin–orbit coupling, which would lower it for a heavy open-shell atom. It isn't the ion energy at which sputtering begins, since an ion passes on only part of its energy, and that has to be turned outwards.", "check_against_measurements": "Three thresholds in r²SCAN were checked against electron-beam damage. A threshold's largest part is the energy to free an atom, which was checked by 24 elements' cohesive energies, without zero-point or spin–orbit terms. In r²SCAN those are a mean of 0.36 eV (6%) off, and the differences between elements 0.51 eV (25%), of which 94% have the right sign. The three thresholds meet the marks that were set beforehand, but those differences miss theirs, of 20%, so a comparison between elemental solids is rough. Its bonds to other elements weren't checked.", "slab": "W₆₀F₉, over 85 Å². The slab was cut from the bulk crystal, with 5 atomic layers. The lowest 2 are held at the bulk's places. The modified layer is the lowest, in r²SCAN+rVV10 in our DFT code, of those that learned potentials proposed after 10,951 trial structures. A plasma leaves a layer that is less ordered, and often thicker. Its lattice is r²SCAN+rVV10's, from our DFT code. Its free atoms were relaxed in r²SCAN in VASP, to a largest force of 0.03 eV/Å.", "threshold_in_r²SCAN": {"eV": 5.36, "between_eV": [5.342, 5.636], "found": "where the spare energy vanishes, by interpolation", "the_F_leaves_just_above_it_as": "F", "ratio_to_the_frozen_removal_energy": 1.01}, "the_kicked_atoms": {"about": "In r²SCAN, before the kick. Bonds are judged by distance, up to 1.25 times the covalent radii's sum, but none is counted between a compound's cations, and only one for an H on a non-metal. Bader's charges scatter by about 0.1 e between like atoms.", "kicked_mass_Da": 19.0, "depth_of_the_F_under_the_highest_atom_Å": 0.0, "bonds_to_the_rest_Å": {"F–W": [2.1, 2.1]}, "Bader_charges_e": {"the_kicked_F": -0.63, "mean_of_the_atoms_that_hold_it": {"W": 0.54}}}, "frozen_removal_energy": {"about": "The energy to take the kicked atoms far away with every atom frozen, theirs and the slab's, as single points on the r²SCAN structure. The slab and the free atoms are each neutral, and each the lowest that a few starting spins led to. The other methods start from r²SCAN's electronic states, and only rVV10 has long-range dispersion. Nothing relaxes, so it's more than a desorption energy.", "eV": {"r²SCAN": 5.3, "r²SCAN+rVV10": 5.4, "PBEsol": 5.58, "RPBE": 4.79}, "the_methods": "agree that it costs energy", "spread_eV": 0.79, "spread_%_of_r²SCAN's": 14.8, "moments_in_r²SCAN_μB": {"free F": 1, "the slab that is left": 0.01}}, "trials_in_r²SCAN": [{"kick_eV": 5.342, "outcome": "F comes clear, but would fall back", "after_fs": 68, "steps_calculated": 33, "highest_rise_Å": 2.72, "kinetic_energy_along_the_normal_eV": 0.6, "binding_that_remains_eV": 0.6, "spare_eV": -0.02, "gained_by_changes_of_spin_state_eV": 0.01, "drift_of_the_total_energy_%_of_the_kick": 0.4}, {"kick_eV": 5.636, "outcome": "F leaves", "after_fs": 68, "steps_calculated": 35, "highest_rise_Å": 2.93, "kinetic_energy_along_the_normal_eV": 0.84, "binding_that_remains_eV": 0.56, "spare_eV": 0.28, "gained_by_changes_of_spin_state_eV": 0.01, "drift_of_the_total_energy_%_of_the_kick": 0.0}, {"kick_eV": 7.716, "outcome": "F leaves", "after_fs": 34, "steps_calculated": 26, "highest_rise_Å": 2.32, "kinetic_energy_along_the_normal_eV": 3.15, "binding_that_remains_eV": 0.78, "spare_eV": 2.31, "gained_by_changes_of_spin_state_eV": 0.03, "drift_of_the_total_energy_%_of_the_kick": 0.8}], "the_slowest_flight_that_left": {"about": "In r²SCAN, after the kick of 5.636 eV. The rise, the kinetic energy and the pull are along the normal, for the centre of mass of the kicked atoms with any ligands that hung on them, less any that have broken away. Their moment is that within the PAW spheres, which hold only part of it.", "columns": ["fs", "rise_Å", "kinetic_energy_eV", "the_cell's_potential_energy_eV", "pull_back_eV_per_Å", "moment_μB"], "rows": [[7.4, 0.54, 4.42, 1.23, 3.35, 0.0], [16.26, 1.06, 2.77, 2.83, 2.73, 0.0], [25.55, 1.5, 1.77, 3.8, 1.81, 0.0], [39.61, 2.03, 1.15, 4.4, 0.74, 0.44], [56.31, 2.57, 0.92, 4.57, 0.2, 0.53]], "hardest_pull_eV_per_Å": 3.41, "at_a_rise_of_Å": 0.62, "as_F_comes_clear": {"angle_from_the_normal_deg": 0, "kinetic_energy_of_its_sideways_motion_eV": 0.0, "kinetic_energy_of_the_slab_eV": 0.2, "largest_move_of_an_atom_of_the_slab_Å": 0.16}}, "least_energy_of_a_particle_that_could_give_the_kick": {"about": "By the kinematics of one elastic head-on collision, from the r²SCAN threshold. They hold only for one direct hit from behind the atom, as by an electron that has crossed a thin foil, and aren't thresholds for a plasma's ions.", "an_ion_eV": {"He": 9.33, "Ne": 5.37, "Ar": 6.14, "Kr": 8.9, "Xe": 12.1}, "an_electron_keV": 44.5}, "tests_of_the_method": {"The frozen removal energy in r²SCAN on a shifted 4×4 mesh": {"eV": 5.33, "difference_eV": 0.03, "difference_%": 0.6}, "The frozen removal energy in r²SCAN with harder or semicore PAW files at 600 eV": {"eV": 5.29, "difference_eV": 0.0, "difference_%": -0.1}}, "structure": {"about": "In Å, with atoms counted from 0.", "cell": [[10.485, 0.0, 0.0], [-3.813, 8.088, 0.0], [0.0, 0.0, 24.6]], "symbols": ["W", "W", "W", "W", "W", "W", "W", "W", "W", "W", "W", "W", "W", "W", "W", "W", "W", "W", "W", "W", "W", "W", "W", "W", "W", "W", "W", "W", "W", "W", "W", "W", "W", "W", "W", "W", "W", "W", "W", "W", "W", "W", "W", "W", "W", "W", "W", "W", "W", "W", "W", "W", "W", "W", "W", "W", "W", "W", "W", "W", "F", "F", "F", "F", "F", "F", "F", "F", "F"], "positions": [[-0.477, 4.718, 2.0], [0.0, 7.414, 2.0], [1.43, 0.674, 2.0], [1.906, 3.37, 2.0], [2.383, 6.066, 2.0], [4.289, 2.022, 2.0], [4.766, 4.718, 2.0], [5.242, 7.414, 2.0], [6.672, 0.674, 2.0], [7.149, 3.37, 2.0], [-2.86, 6.066, 2.0], [-0.953, 2.022, 2.0], [0.953, 5.392, 4.235], [5.242, 0.0, 4.235], [2.86, 1.348, 4.235], [3.336, 4.044, 4.235], [3.813, 6.74, 4.235], [5.719, 2.696, 4.235], [6.196, 5.392, 4.235], [0.0, 0.0, 4.235], [8.102, 1.348, 4.235], [-1.906, 4.044, 4.235], [-1.43, 6.74, 4.235], [0.477, 2.696, 4.235], [2.379, 6.066, 6.485], [6.676, 0.674, 6.485], [4.291, 2.017, 6.467], [4.765, 4.723, 6.467], [5.244, 7.409, 6.467], [7.145, 3.37, 6.485], [-2.855, 6.066, 6.485], [1.426, 0.674, 6.485], [-0.954, 2.027, 6.467], [-0.475, 4.713, 6.467], [-0.001, 7.419, 6.467], [1.911, 3.37, 6.485], [3.844, 6.73, 8.726], [8.107, 1.313, 8.706], [5.715, 2.731, 8.705], [6.165, 5.401, 8.726], [-0.004, 0.035, 8.705], [-1.875, 4.034, 8.726], [-1.425, 6.705, 8.706], [2.891, 1.338, 8.726], [0.446, 2.705, 8.726], [0.949, 5.427, 8.705], [5.211, 0.009, 8.726], [3.341, 4.009, 8.706], [5.377, 7.368, 11.023], [-1.084, 2.064, 11.022], [7.202, 3.297, 10.785], [-2.913, 6.141, 10.784], [1.483, 0.601, 10.785], [-0.342, 4.672, 11.023], [-0.131, 7.456, 11.022], [4.423, 1.976, 11.023], [1.853, 3.445, 10.784], [2.436, 5.993, 10.785], [6.619, 0.749, 10.784], [4.635, 4.76, 11.022], [-0.711, 3.366, 12.623], [2.633, 7.414, 12.345], [4.527, 3.369, 12.586], [7.4, 4.718, 12.345], [4.054, 0.671, 12.623], [1.681, 2.022, 12.345], [-1.192, 0.673, 12.586], [5.008, 6.062, 12.623], [-0.239, 6.065, 12.586]], "held_atoms": [0, 1, 2, 3, 4, 5, 6, 7, 8, 9, 10, 11, 12, 13, 14, 15, 16, 17, 18, 19, 20, 21, 22, 23], "kicked_atoms": [60], "direction_of_the_kick": [0, 0, 1], "moves_of_over_0.2_Å_by_the_end_of_the_trial_at_5.636_eV": {"F 60": [0.0, 0.0, 2.93]}}, "run_times": ["r²SCAN relaxation in VASP (69 atoms): 1,065 s on 32 vCPUs (AMD EPYC).", "single point in VASP (r²SCAN), 9 runs (68 to 69 atoms): 306 to 1,563 s each on 32 vCPUs (AMD EPYC, Intel Xeon).", "single points of a free atom or molecule in VASP, in several spin states (r²SCAN), 2 runs (1 atoms): 45 to 84 s each on 16 vCPUs (AMD EPYC).", "a leg of a r²SCAN trajectory in VASP, 6 runs (69 atoms): 2,007 to 5,030 s each on 32 vCPUs (AMD EPYC).", "single points in VASP (r²SCAN, r²SCAN+rVV10, PBEsol, RPBE), 2 runs (68 to 69 atoms): 349 to 355 s each on 32 vCPUs (AMD EPYC, Intel Xeon).", "single points of a free atom or molecule in VASP, in several spin states (r²SCAN, r²SCAN+rVV10, PBEsol, RPBE) (1 atoms): 59 s on 16 vCPUs (AMD EPYC).", "r²SCAN single point in VASP, with Bader's charges by critic2 (69 atoms): 443 s on 32 vCPUs (AMD EPYC)."]}